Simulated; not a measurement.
{"formula": "AgBiF5", "space_group": "C2/c", "property": "band gap and magnetic moments under pressure", "method": {"name": "r²SCAN, from cells of slightly less and more volume with the shape and atoms relaxed, at 0 K", "program": "dft", "known_error": "In our tests of r²SCAN on nine mostly stiff crystals without moments, the gap's dE/d ln V was on average 1.0 eV from the measured one and its dE/dP 7 meV per GPa, though a soft crystal's error per GPa can be many times that, and those tests say nothing of a magnet's slopes."}, "notes": ["The slopes leave out spin–orbit coupling, which can change them.", "The remaining notes are on the crystal's structure and ground state.", "r²SCAN can choose the wrong magnetic order, or give one to a crystal that really has none."], "caution": "Some of these results are doubtful; see the notes after them.", "values": {"gap_slope_with_pressure_meV_per_GPa": 8.2, "gap_slope_with_log_volume_eV": -0.45, "least_direct_gap_slope_with_log_volume_eV": -0.75, "log_moment_slope_with_log_volume": -0.24, "hydrostatic_bulk_modulus_GPa": 55.1}, "structure": {"cell": {"a": 9.547, "b": 6.978, "c": 8.515, "beta": 116.9}, "sites": [["Ag", "4e", 0, 0.468, 0.25], ["Bi", "4a", 0, 0, 0], ["F", "4e", 0, 0.1184, 0.25], ["F", "8f", 0.0183, 0.3073, 0.9545], ["F", "8f", 0.2421, 0.4655, 0.3611]], "relaxed_in": "r²SCAN", "starting_structure": "a calculated one from the Alexandria database"}, "ground_state": {"method": "r²SCAN", "program": "dft", "energy_above_hull_meV_per_atom": 124, "band_gap_eV": 0.19, "band_gap_with_spin_orbit_eV": 0.15, "magnetic_order": "antiferromagnetic"}, "notes_on_the_results": {"notes": ["With 1% less and more volume (steps of 0.01 in ln V), and the shape and atoms relaxed, in the same magnetic order, the pressure changes by +0.56 and −0.54 GPa, which is a bulk modulus of 55.1 GPa. Each 1% of volume changes a by 0.27%, b by 0.39% and c by 0.38%, and the angles too.", "The r²SCAN gap changes by +4 meV when squeezed and by −5 meV when stretched, so dE/d ln V is −0.45 eV and dE/dP is 8.2 meV per GPa.", "The least direct gap changes by +7 meV when squeezed and by −8 meV when stretched, so its dE/d ln V is −0.75 eV and its dE/dP is 13.5 meV per GPa.", "The integral of the spin density's size, which is 0.12 μB per atom, changes by +0.25% when squeezed and by −0.23% when stretched, so d ln m/d ln V is −0.24.", "Its elastic constants didn't settle whether the structure is mechanically stable, and these results are for it with its symmetry kept.", "A slope of under 1 eV in the volume is within the method's error, so even its sign is unsure.", "The remaining notes are on the crystal's structure and ground state.", "Another structure of this formula, one from Alexandria in space group C2/c too but with its atoms arranged differently, lies 65 meV per atom below the crystal.", "Against the structure on which the magnetic orders were first compared, the lowest one's relaxation shifts atoms by up to 0.07 Å.", "Without a U, the gap in r²SCAN of a compound with moments on an open d shell can be several times too narrow."]}, "run_times": {"this_property": ["r²SCAN relaxation in a fixed cell, 7 runs (14 atoms, 189 k-points, spin-polarised): from 16 s (1 step) to 86 s (4 steps) on 16 vCPUs, summing to 6.3 min.", "r²SCAN single point with band energies, 3 runs (14 atoms, 189 k-points, bands at 172 k-points, spin-polarised): 61 s to 1.7 min each on 16 vCPUs (Intel Xeon), summing to 4.1 min.", "Together these used 2.8 vCPU-hours."]}}